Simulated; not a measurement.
{"material": "amorphous Si₆₉Al₃₁ oxide", "family": "silicate glasses and oxynitrides", "design": {"base": "Si", "second": "Al", "second_percent": 31, "third": null, "third_percent": 0, "fourth": null, "fourth_percent": 0, "nitrogen": 0}, "nominal_atomic_percent": {"Al": 10.9, "O": 64.85, "Si": 24.25}, "method": "One cell of this glass, which learned potentials quenched from the melt and DFT then relaxed. One cell's values scatter about the glass's. Springs kept the hot anions from pairing. So fast a quench leaves more disorder than a real glass has, and the composition may really crystallise or unmix. VASP then calculated the cells in r²SCAN+rVV10 at one k-point, without spin. A cell counts as relaxed if no force is over 0.15 eV/Å. A learned potential proposes how the ions follow a strain or a field, and directions in which it slides are pinned. That can leave one cell's modulus a fifth too high. The moduli are Voigt's averages, an upper bound. Neighbours are counted within 1.32 times the cation's usual distance to its three nearest anions, and their means are over the cations. The mean bond length averages each kind of bond's median. The formation energy is from the elements' crystals and molecules, whose runs had their own cutoff and k-meshes, with no correction. The electrons' responses are plain r²SCAN's. The spectrum is of independent electrons on a finer mesh, with the empty bands raised by HSE06's shift. Tauc's line is fitted where α is 30,000 to 200,000 per cm, and no gap is given where it ends well below the cells' lowest transitions. The index is at 633 nm, from ε∞ in a finite field, with that spectrum's dispersion.", "check_against_measurements": {"summary": "Against measurements on dense films and bulk glasses of oxides and oxynitrides, this method's mean error, and its root-mean-square error in a change, were: density 1% low and 5% (45 cases); Young's modulus 18% low and 21% (29 cases); index 1% high and 3% (34 cases); dielectric constant κ 3% low and 37% (76 cases); Tauc gap 13% low and 23% (31 cases, and 1 with no value). Over amorphous materials of all sorts, they were 1% high and 2% for 50 bond lengths, and 1% high and 13% for 53 coordination numbers. No formation energy or thermal conductivity was compared.", "properties": {"density": {"bar": "met", "least_change_taken_as_resolved": "12%"}, "Young's modulus": {"bar": "missed, with an error in a change of 21% (23% among films), against a bar of 11% and 64% for predicting no change", "least_change_taken_as_resolved": "26%"}, "refractive index": {"bar": "missed, with an error in a change of 4.1% among films, against a bar of 3.5% and 19% for predicting no change", "least_change_taken_as_resolved": "7%"}, "dielectric constant κ": {"bar": "missed, with an error in a change of 37% (45% among films), against a bar of 15% and 90% for predicting no change", "least_change_taken_as_resolved": "57%"}, "Tauc gap": {"bar": "missed, with an error in a change of 23%, against a bar of 9% and 39% for predicting no change", "least_change_taken_as_resolved": "26%"}, "mean bond length": {"bar": "missed, with an error in a change of 2.7% among films, against a bar of 2% and 22% for predicting no change", "least_change_taken_as_resolved": "4%"}, "mean coordination number": {"bar": "missed, with an error in a change of 13% (15% among films), against a bar of 10% and 69% for predicting no change", "least_change_taken_as_resolved": "17%"}}}, "atoms_in_the_cell": {"Al": 10, "O": 63, "Si": 24}, "density_g_per_cm3": 2.345, "youngs_modulus_gpa": 73.469, "mean_coordination": 4.059, "mean_bond_length_angstrom": 1.656, "formation_energy_ev_per_atom": -2.974, "static_dielectric_constant": 4.671, "refractive_index": 1.502, "tauc_gap_ev": 6.791, "bulk_modulus_gpa": 49.282, "shear_modulus_gpa": 29.352, "electronic_dielectric_constant": 2.23, "hse06_gap_between_levels_at_gamma_ev": 5.712, "failures": [], "structure_from_the_learned_potential": {"cubic_cell_side_angstrom": 11.143, "positions_angstrom": {"Al": [[1.8, 6.837, 5.35], [9.689, 9.738, 7.11], [1.54, 5.28, 9.614], [3.438, 3.111, 8.129], [8.05, 4.123, 1.146], [7.01, 7.449, 0.658], [10.407, 2.993, 0.882], [3.84, 0.908, 9.847], [5.749, 5.318, 0.08], [8.042, 1.689, 2.569]], "O": [[2.059, 7.564, 7.213], [4.325, 1.052, 8.131], [9.037, 2.529, 6.838], [8.624, 10.892, 10.648], [6.51, 8.76, 1.931], [7.342, 1.669, 9.3], [2.424, 0.544, 2.207], [7.158, 5.767, 1.127], [0.334, 2.387, 2.603], [3.931, 9.503, 1.867], [0.719, 0.048, 9.857], [3.168, 5.883, 4.947], [1.422, 9.695, 0.913], [9.031, 6.72, 4.183], [7.223, 3.836, 5.327], [5.312, 3.523, 8.765], [3.135, 10.072, 7.172], [6.209, 10.368, 9.423], [7.16, 3.316, 2.706], [10.179, 0.138, 6.568], [4.454, 8.059, 6.234], [10.934, 8.863, 7.876], [8.056, 8.283, 10.765], [5.191, 7.29, 0.598], [6.784, 7.184, 5.384], [0.08, 2.296, 5.4], [2.466, 1.988, 9.357], [3.324, 10.846, 10.893], [2.194, 8.533, 4.991], [0.204, 2.505, 10.669], [0.2, 1.972, 8.056], [3.947, 0.668, 5.459], [5.188, 2.559, 4.291], [8.97, 9.569, 1.712], [3.558, 3.06, 6.407], [2.529, 2.996, 1.386], [5.423, 5.758, 7.122], [9.719, 4.56, 0.969], [4.522, 7.391, 3.206], [3.045, 5.361, 2.436], [9.352, 5.089, 6.227], [2.618, 4.542, 8.568], [8.817, 2.239, 1.116], [5.763, 10.45, 6.806], [10.525, 9.091, 10.71], [7.541, 4.393, 7.918], [7.171, 0.189, 2.584], [1.701, 8.707, 9.584], [5.099, 1.727, 10.68], [6.829, 3.724, 10.949], [8.901, 8.509, 6.231], [8.141, 10.346, 8.095], [9.221, 1.736, 3.827], [5.419, 5.061, 3.711], [6.109, 5.922, 9.633], [0.482, 6.441, 8.95], [1.709, 5.167, 0.157], [2.58, 2.438, 4.009], [7.872, 9.173, 4.045], [6.481, 8.112, 7.833], [10.149, 4.245, 3.901], [0.28, 6.216, 5.12], [4.285, 4.521, 0.294]], "Si": [[8.194, 7.883, 4.964], [3.797, 2.243, 5.069], [2.012, 2.059, 2.561], [4.883, 8.231, 1.906], [6.176, 2.623, 9.967], [4.3, 0.035, 6.882], [2.888, 4.55, 1.044], [0.848, 1.625, 9.503], [10.011, 5.581, 4.829], [0.861, 9.715, 10.535], [6.106, 4.985, 8.361], [2.812, 10.466, 1.209], [7.645, 9.821, 2.618], [0.906, 7.88, 8.414], [6.574, 9.689, 7.965], [10.497, 2.662, 3.996], [6.257, 3.731, 4.032], [10.442, 1.693, 6.719], [9.071, 9.424, 0.1], [5.77, 7.253, 6.619], [4.024, 5.888, 3.61], [8.287, 3.93, 6.558], [2.987, 8.695, 6.363], [7.612, 0.1, 9.484]]}}, "structure_relaxed_by_dft": {"cubic_cell_side_angstrom": 11.139, "positions_angstrom": {"Al": [[1.799, 6.846, 5.344], [9.68, 9.739, 7.108], [1.554, 5.286, 9.607], [3.456, 3.106, 8.13], [8.057, 4.127, 1.145], [7.003, 7.446, 0.654], [10.408, 2.993, 0.882], [3.848, 0.908, 9.849], [5.747, 5.319, 0.092], [8.036, 1.696, 2.568]], "O": [[2.047, 7.565, 7.193], [4.334, 1.057, 8.133], [9.045, 2.536, 6.839], [8.608, 10.89, 10.658], [6.496, 8.764, 1.911], [7.341, 1.67, 9.292], [2.41, 0.545, 2.188], [7.167, 5.77, 1.128], [0.33, 2.386, 2.603], [3.918, 9.494, 1.864], [0.72, 0.043, 9.839], [3.165, 5.881, 4.954], [1.414, 9.683, 0.9], [9.017, 6.721, 4.178], [7.227, 3.833, 5.33], [5.31, 3.518, 8.774], [3.131, 10.079, 7.17], [6.203, 10.36, 9.424], [7.168, 3.328, 2.706], [10.183, 0.139, 6.569], [4.447, 8.058, 6.241], [10.925, 8.852, 7.862], [8.036, 8.282, 10.744], [5.183, 7.267, 0.604], [6.773, 7.171, 5.39], [0.089, 2.294, 5.395], [2.477, 1.985, 9.356], [3.324, 10.83, 10.879], [2.198, 8.54, 4.977], [0.215, 2.494, 10.675], [0.21, 1.982, 8.053], [3.961, 0.667, 5.455], [5.194, 2.561, 4.283], [8.956, 9.548, 1.709], [3.569, 3.054, 6.408], [2.512, 3.006, 1.387], [5.406, 5.749, 7.131], [9.727, 4.562, 0.967], [4.529, 7.391, 3.212], [3.055, 5.358, 2.441], [9.346, 5.101, 6.228], [2.639, 4.534, 8.585], [8.817, 2.242, 1.119], [5.767, 10.441, 6.807], [10.51, 9.092, 10.688], [7.534, 4.392, 7.919], [7.164, 0.196, 2.574], [1.698, 8.688, 9.572], [5.108, 1.716, 10.688], [6.832, 3.725, 10.953], [8.876, 8.524, 6.223], [8.144, 10.341, 8.098], [9.214, 1.734, 3.828], [5.426, 5.07, 3.722], [6.104, 5.92, 9.641], [0.479, 6.422, 8.933], [1.723, 5.193, 0.155], [2.585, 2.43, 4.006], [7.835, 9.161, 4.035], [6.475, 8.098, 7.839], [10.146, 4.246, 3.902], [0.276, 6.227, 5.119], [4.293, 4.506, 0.306]], "Si": [[8.175, 7.88, 4.962], [3.805, 2.241, 5.064], [2.007, 2.058, 2.558], [4.874, 8.226, 1.905], [6.18, 2.622, 9.974], [4.307, 0.038, 6.882], [2.89, 4.554, 1.047], [0.857, 1.626, 9.499], [10.005, 5.587, 4.825], [0.855, 9.706, 10.516], [6.101, 4.981, 8.367], [2.802, 10.457, 1.2], [7.629, 9.819, 2.61], [0.898, 7.866, 8.4], [6.576, 9.675, 7.967], [10.494, 2.662, 3.995], [6.264, 3.738, 4.034], [10.447, 1.697, 6.719], [9.06, 9.413, 0.093], [5.757, 7.244, 6.624], [4.027, 5.889, 3.618], [8.287, 3.935, 6.562], [2.982, 8.703, 6.357], [7.607, 0.1, 9.483]]}}, "run_times": ["melt and quench on the learned potential PET-MAD-S 1.6 (with VASP's single points, to correct its pressure), 6 runs (97 to 102 atoms): 2,769 to 5,760 s each on 4 vCPUs (AMD EPYC, Intel Xeon).", "r²SCAN+rVV10 relaxation in VASP, 6 runs (97 to 102 atoms): 228 to 786 s each on 16 vCPUs (AMD EPYC, Intel Xeon).", "r²SCAN response to a field in VASP, 4 runs (97 to 102 atoms): 565 to 1,538 s each on 16 vCPUs (AMD EPYC, Intel Xeon).", "r²SCAN+rVV10 force constants in VASP, 4 runs (97 to 102 atoms): 450 to 543 s each on 16 vCPUs (AMD EPYC, Intel Xeon).", "r²SCAN+rVV10 elastic constants in VASP, 6 runs (97 to 102 atoms): 591 to 1,081 s each on 16 vCPUs (AMD EPYC, Intel Xeon).", "HSE06 levels in VASP, 4 runs (97 to 102 atoms): 86 to 143 s each on 16 vCPUs (AMD EPYC).", "r²SCAN optical spectrum in VASP, 4 runs (97 to 102 atoms): 434 to 539 s each on 16 vCPUs (AMD EPYC, Intel Xeon).", "r²SCAN response to a field in VASP (again, by damped steps, as the Born charges had missed their sum rule), 2 runs (97 to 102 atoms): 1,861 to 1,974 s each on 16 vCPUs (AMD EPYC)."]}